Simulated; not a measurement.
{"film": "amorphous In–Zn oxide (In:Zn = 1:5)", "defect": "one H in an oxygen vacancy", "method": "Plane-wave PAW DFT in VASP 6.6.1, with the potentials In_d, Ga_d_GW, Zn, O and H, at 450 eV, in a periodic amorphous cell of about 72 metal atoms, made self-consistent at the one k-point (¼, ¼, ¼). Each run begins with a rough one in PBEsol, which in a charged cell gives a BRMIX warning, as it starts from neutral atoms. Every run is a single point at a structure that r²SCAN relaxed in our DFT code, in a cell that a learned potential had quenched. A defect's structure is a minimum from a search about one site. It needn't be the lowest there, nor its charge the stable one. The cell has one defect for about 100 O, and a uniform background cancels any charge. Its O are matched to the perfect film's by the least movement, which also names any vacant site, and a distance from the defect is from the nearest of that site and its H. r²SCAN and LAK are meta-GGAs, and HSE06 is a screened hybrid. A quadrupole coupling, as NMR sees it, is C_Q = eQV_zz/h, where V_zz is the largest principal value in size of the electric field gradient at the nucleus, with the atoms at rest and no spin. η is that tensor's asymmetry, from 0 to 1, and near 1 the sign of C_Q means little. Q is 2.85783 for ²H, −25.58 for ¹⁷O, 772 for ¹¹⁵In, 107 for ⁷¹Ga and 122 for ⁶⁷Zn, in mb (Pyykkö, Mol. Phys. 116, 1328, 2018), the last good to 8%. The cores are frozen, so their polarisation is left out. The atoms described are any H, any hydroxyl's O, the nearest metal to any H on metal and, where electrons are trapped, the nearby metal or pair of metals whose spheres gain most s electrons in r²SCAN. Beside an H, those must also match the metals that hold the electrons in our DFT code. If that leaves no O or no metal, the most changed one is added, which is that within 4 Å whose 1s level the defect moves most, up or down. In, Ga and Zn count as bonded to O within 2.65, 2.35 and 2.5 Å, and to H within 2.45, 2.2 and 2.25, and H to O within 1.3.", "film's_making": "The film is modelled by 6 cubic, periodic and stoichiometric cells of 150 atoms, with no surface and no hydrogen of their own. A learned potential cooled each from a melt, at 30 K/ps from 1,900 to 700 K, at no pressure. Most compositions were cooled more slowly, but those like this one then tend to crystallise. 2 more of this film's cells were dropped for beginning to crystallise. r²SCAN relaxed the cells to zero pressure, though a cube keeps a shear stress of about 1 GPa, and aged them: it put a vacancy (neutral, and +2) or a proton at each O, or a hydride beside each metal atom, relaxed, undid that and relaxed again, and kept any form that was over 0.04 eV lower with no O–O or metal–metal bond. A wider search can still find lower ones. A sputtered or ALD film isn't made so, and its structure may differ.", "known_errors": "Against PySCF's r²SCAN with all electrons in 11 small molecules, the gradients at In, Ga and Zn were on average 10 to 12% too small with the usual potentials, and 2 to 4% with semicore ones, which free the next s and p shells. With either they were about 4% too small at O, and 3% too large at H. In four cells of amorphous InGaZnO₄, semicore potentials raised In's by 10%, Ga's by 9% and Zn's by 4%. No value here is corrected for that. In five defects' cells with the usual potentials, a cutoff of 600 eV or four k-points moved an element's in r²SCAN by under 1% on average. No larger cell was tried, and no second code has repeated a film.", "lab_check": "Against seven measured couplings of Zn, Ga and O in crystalline oxides and hydroxides, r²SCAN's median miss was 20%, which misses our bar of 15%, LAK's 20% and HSE06's 18%. r²SCAN's were 20 to 26% too small at three Ga, 43% at the one Zn, and up to 17% too large at three O. With semicore potentials, which we tried afterwards, its median miss was 18%. We found none at In or H, or in a film.", "series": "Quadrupole couplings: single H atoms in oxygen vacancies in amorphous In–Zn oxide (In:Zn = 1:5)", "cell": {"name": "cell 3, site 128", "atoms_with_no_defect": "In12 Zn60 O78", "side_Å": 12.24, "film's_density_g/cm³": 5.92}, "charge": "−1", "hydrogen_is": "H on metal", "metals_about_the_vacant_site_in_the_perfect_film": "In2Zn2", "atoms_within_4_Å_of_the_defect_or_described_below,_by_their_numbers_in_this_cell,_xyz_in_Å": "the vacant site: -0.47 0.14 -0.28; H 149: 0.00 0.00 0.00; Zn 48: -0.16 -1.25 1.06; Zn 31: 0.16 1.80 0.17; In 11: -2.65 0.81 -0.65; In 2: 1.74 -0.19 -1.77; O 107: 1.68 1.78 -1.05; O 145: 2.42 -1.24 -0.07; O 112: 0.54 1.73 2.08; O 80: 0.28 -1.54 -2.59; O 87: 1.07 -1.13 2.64; O 99: -1.96 -1.56 1.78; O 86: -2.66 1.57 1.36; O 118: 0.01 -3.08 0.30; O 105: -0.65 2.26 -2.61; Zn 44: 2.79 -0.47 1.75; Zn 41: -0.59 -2.97 -1.57; O 72: -0.40 3.70 0.12; Zn 40: -2.82 0.02 2.54; Zn 25: -1.43 -1.04 -3.62; Zn 22: 1.95 -3.12 0.26; Zn 27: 0.50 0.44 3.63; Zn 19: -1.25 2.29 2.63; O 76: -2.59 -3.03 -1.22; Zn 14: -3.32 -2.45 0.52", "about_this_form": ["In r²SCAN this form's highest filled level lies over the conduction edge or within 0.3 eV of it, so in a larger cell the band may take its electrons.", "Its H is bonded as at charge +1, and metals nearby trap the two further electrons. Except in Ga-rich films with no In, such forms nearly always lie over their site's form at +1 in HSE06, even with the Fermi level at the conduction edge."], "nuclei": [{"nucleus": "²H of atom 149", "is": "an H on metal", "neighbours_(and_how_many_O_each_metal_has)": "Zn at 1.64 Å (3 O), Zn at 1.81 Å (3 O); nearest O at 2.67 and 2.72 Å", "C_Q_MHz": {"r²SCAN": 0.06, "LAK": 0.062, "HSE06": 0.063}, "η": {"r²SCAN": 0.3, "LAK": 0.3, "HSE06": 0.31}}, {"nucleus": "¹⁷O of atom 86", "is": "the most changed O within 4 Å", "neighbours_(and_how_many_O_each_metal_has)": "Zn at 1.96 Å (4 O), Zn at 1.97 Å (4 O), Zn at 2.02 Å (4 O), In at 2.15 Å (3 O)", "from_the_defect_Å": 3.09, "in_the_perfect_film": "Zn at 1.99 Å (4 O), Zn at 2.00 Å (4 O), Zn at 2.06 Å (4 O), In at 2.08 Å (5 O)", "moved_from_there_Å": 0.12, "in_the_perfect_film_in_r²SCAN": {"C_Q_MHz": -2.52, "η": 0.47}, "C_Q_MHz": {"r²SCAN": 0.78, "LAK": 0.8, "HSE06": 0.85}, "η": {"r²SCAN": 0.85, "LAK": 0.67, "HSE06": 0.59}}, {"nucleus": "⁶⁷Zn of atom 48", "is": "the nearest metal to an H on metal", "neighbours": "O at 1.97, 1.98 and 2.01 Å; H at 1.64 Å; nearest metal Zn at 2.93 Å", "from_the_defect_Å": 1.64, "in_the_perfect_film": "O at 1.98, 1.98, 1.99 and 2.00 Å; nearest metal Zn at 2.94 Å", "moved_from_there_Å": 0.07, "in_the_perfect_film_in_r²SCAN": {"C_Q_MHz": 6.4, "η": 0.91}, "C_Q_MHz": {"r²SCAN": -8.6, "LAK": -9.1, "HSE06": -9.3}, "η": {"r²SCAN": 0.34, "LAK": 0.35, "HSE06": 0.35}}, {"nucleus": "¹¹⁵In of atom 11", "is": "a metal with a share of the trapped electrons", "neighbours": "O at 2.15, 2.25 and 2.48 Å; nearest metal Zn at 2.71 Å", "from_the_defect_Å": 2.31, "in_the_perfect_film": "O at 2.08, 2.11, 2.16, 2.23 and 2.28 Å; nearest metal Zn at 2.70 Å", "moved_from_there_Å": 0.25, "s_electrons_gained_in_r²SCAN": 0.33, "in_the_perfect_film_in_r²SCAN": {"C_Q_MHz": 350, "η": 0.67}, "C_Q_MHz": {"r²SCAN": 268, "LAK": 271, "HSE06": 280}, "η": {"r²SCAN": 0.5, "LAK": 0.54, "HSE06": 0.54}}], "other_atoms_within_4_Å": {"columns": "the atom (and its neighbours), its distance from the defect in Å, C_Q in MHz in the perfect film in r²SCAN, the same here in r²SCAN, LAK and HSE06, and η here in r²SCAN", "rows": ["Zn 31 (3 O and 1 H, was 4 O) 1.81 19.8 23.7 24.1 23.7 0.27", "In 2 (5 O) 2.49 246 292 290 304 0.30", "O 107 (In2Zn2) 2.67 -2.13 -2.09 -2.00 -2.12 0.92", "O 145 (InZn3) 2.72 2.46 2.66 2.60 2.69 0.28", "O 112 (Zn4) 2.76 3.00 2.96 2.80 3.04 0.24", "O 80 (InZn3) 2.96 -2.67 -3.11 -2.93 -3.30 0.69", "O 87 (Zn4) 3.06 -0.88 -0.66 -0.70 -0.64 0.27", "O 99 (Zn4) 3.06 -2.16 -2.11 -2.09 -2.15 0.69", "O 118 (Zn4) 3.09 1.57 -1.52 -1.46 -1.55 0.88", "O 105 (InZn2) 3.16 2.55 3.10 2.90 3.36 0.83", "Zn 44 (4 O) 3.32 30.4 30.7 31.5 31.0 0.46", "Zn 41 (4 O) 3.37 16.0 14.1 14.4 14.4 0.20", "O 72 (InZn3) 3.59 2.55 2.71 2.66 2.76 0.53", "Zn 40 (4 O) 3.67 -10.6 -11.1 -11.4 -11.7 0.81", "Zn 25 (4 O) 3.68 10.6 21.0 21.5 21.4 0.05", "Zn 22 (4 O) 3.69 23.7 24.4 25.0 24.7 0.10", "Zn 27 (4 O) 3.69 14.7 15.3 15.6 15.5 0.31", "Zn 19 (4 O) 3.70 -21.1 -20.3 -20.5 -21.0 0.90", "O 76 (InZn3) 3.93 1.66 1.47 1.42 1.42 0.40", "Zn 14 (4 O) 3.94 -17.2 -15.2 -15.5 -15.7 0.59"]}, "run_times": ["r²SCAN ground state, with core levels and field gradients, in VASP, 2 runs (150 atoms): 271 to 383 s each on 16 vCPUs (AMD EPYC).", "LAK ground state, with core levels and field gradients, in VASP (150 atoms): 478 s on 16 vCPUs (AMD EPYC).", "HSE06 ground state, with core levels and field gradients, in VASP (150 atoms): 2,062 s on 16 vCPUs (AMD EPYC)."]}